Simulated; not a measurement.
{"fragment": "CCHCHCHCHC", "formula": "C6H4", "face": "Ru(0001)", "about": "Part of a network of reactions for the thermal atomic layer deposition of Ru on itself. The slab was cut from the crystal at rev-vdW-DF2's lattice (a = 2.711, c = 4.276 Å), and is 6.4 Å thick, with its lowest 50% of atoms held. In rev-vdW-DF2's tests of this slab with Cl, CO and an adatom, a finer k-mesh than the energies' moved an energy of adsorption by up to 0.01 eV (0.5%), a wider cell (where the site was the same) by 0.01 eV (0.6%), and more held layers by 0.07 eV (3.3%), where the percentages are of those energies' mean size.", "method": "Plane-wave PAW DFT. rev-vdW-DF2 made the structures and vibrations, from starts that learned potentials proposed, and r²SCAN+rVV10, optB88-vdW and RPBE are single points on those structures. optB88-vdW is close kin to rev-vdW-DF2, so their agreement shows little, and RPBE has no dispersion, so it binds large fragments too weakly. A star marks what is adsorbed. Each fragment is alone in its cell on a clean face, where a film that grows is crowded and rough. Energies are electronic, with no zero-point energy unless they say so. The slab is Ru64, with its lowest 32 atoms held, in a cell of 1.02 nm² by 25 Å, with a dipole correction. Its k-mesh is 2×2 shifted for structures and 3×3 shifted for energies, which are extrapolated from a Gaussian smearing of 0.2 eV. Each energy had a search for lower electronic states. rev-vdW-DF2's also tested for a magnet, and the other methods have spin only where it found one. Free molecules and solids were relaxed in rev-vdW-DF2 too, in cells and meshes of their own, and each method has one cutoff for them and the slab. Atoms count as bonded within 1.22 times the sum of their covalent radii plus 0.1 Å, and hollows of different stacking aren't told apart. Wavenumbers are with the slab held still, so by the reduced mass the stretch of a bond to one of its atoms is too low, by up to about half where that atom is much the lighter.", "search": "The learned potential PET-MAD relaxed 64 starts, which were made by docking it at random sites. It then tried 32 changes to the lowest. Another learned potential relaxed 96 more starts. DFT relaxed 5 of the proposed structures.", "known_errors": ["Against 9 binding energies of H, O and small molecules on Ru, Rh and Ir, derived from measurements, the mean absolute error was 0.33 eV (29% of the mean size) in rev-vdW-DF2, 0.49 (43%) in r²SCAN+rVV10, 0.33 (29%) in optB88-vdW and 0.29 (25%) in RPBE. In rev-vdW-DF2, all of them were too strong. RPBE's error is mostly that of NH₃ and two alkanes, which it binds too weakly or not at all. In rev-vdW-DF2, 7 differences between them of over 0.2 eV (0.61 on average) were 25% off, and 100% had the right sign. So rev-vdW-DF2 missed our pass mark (0.2 eV and 25%, with differences under 50% off and 85% right in sign). Trends between faces are barely tested. No measured case had a halogen, a precursor or a large ligand, or was on Mo or a compound.", "A random 75 early fragments were searched again, about three times as hard and from another seed. In rev-vdW-DF2 that found a state over 0.1 eV lower (3% of a mean formation energy) in 6 of them, by at most 0.8 eV. The larger ones among them had had about 50 to 65 starts on PET-MAD, where later ones have 112."], "first_starts_that_became_something_else_on_PET-MAD": {"cyclo[CCCHCHCHCH]*": 6}, "formation_energy_eV": {"reaction": "6 CH4(g) → CCHCHCHCHC* + 10 H2(g)", "rev-vdW-DF2": 4.92, "r²SCAN+rVV10": 5.47, "optB88-vdW": 5.12, "RPBE": 7.15, "range": "2.23 eV, 39% of their mean size (0.55 eV without RPBE)", "signs": "agree"}, "in_rev-vdW-DF2": {"bonded": "C to 3 Ru (×2); C to 1 Ru (×4)", "bonds_to_the_slab_Å": {"C1–Ru(s)": [1.99, 1.99, 2.13], "C2–Ru(s)": [2.21], "C4–Ru(s)": [2.3], "C6–Ru(s)": [2.31], "C8–Ru(s)": [2.21], "C10–Ru(s)": [1.98, 1.99, 2.13]}, "own_bonds_Å": {"C1–C2": 1.42, "C2–C4": 1.43, "C4–C6": 1.46, "C6–C8": 1.43, "C8–C10": 1.42}, "bader_charge_e": -1.04, "bader_charges_e": {"C1": -0.46, "C2": -0.07, "C4": -0.09, "C6": -0.09, "C8": -0.07, "C10": -0.46}, "work_function_eV": {"clean": 5.3, "with_it": 4.57}, "d_band_centre_of_the_bonded_atoms_when_clean_eV": -1.46, "largest_move_of_a_slab_atom_Å": 0.17, "wavenumbers_cm-1": "157 204 257 296 343 381 471 483 491 503 520 663 784 796 831 851 872 927 1054 1170 1188 1208 1346 1352 1398 1405 3016 3019 3027 3040", "poses_and_their_eV_above_it_on_the_structures_mesh": [["C to 3 Ru (×2); C to 1 Ru (×4)", 0.0], ["C to 3 Ru (×2); C to 1 Ru (×4)", 0.06], ["C to 3 Ru (×2); C to 1 Ru (×4)", 0.25], ["C to 3 Ru (×2); C to 1 Ru (×2)", 0.34], ["C to 3 Ru (×2)", 0.74]], "structure_Å": "C1 0.00 0.00 1.32; C2 0.21 1.09 2.21; H3 1.18 1.19 2.71; C4 -0.69 2.20 2.29; H5 -0.27 3.10 2.74; C6 -2.15 2.19 2.29; H7 -2.58 3.10 2.74; C8 -3.06 1.09 2.21; H9 -4.03 1.20 2.71; C10 -2.84 0.00 1.32; Ru(s) -1.42 -0.72 0.14; Ru(s) 1.35 -0.73 0.06; Ru(s) -0.02 1.77 0.13; Ru(s) -2.83 1.77 0.13; Ru(s) -4.20 -0.74 0.07"}, "run_times": ["a search for a fragment's poses with the learned potential PET-MAD (74 atoms): 249 s on 16 vCPUs (AMD EPYC).", "relaxations with a learned potential, and not DFT (74 atoms): 17 s on one shared H100.", "rev-vdW-DF2 relaxation of a slab, 6 runs (64 to 74 atoms): 29 to 76 s each on 16 vCPUs (AMD EPYC).", "rev-vdW-DF2 single point on a slab, with a search for lower electronic states, 3 runs (64 to 74 atoms): 18 to 319 s each on 16 vCPUs (AMD EPYC).", "r²SCAN+rVV10 single point on a slab, with a search for lower electronic states, 2 runs (64 to 74 atoms): 115 to 121 s each on 16 vCPUs (AMD EPYC).", "optB88-vdW single point on a slab, with a search for lower electronic states, 2 runs (64 to 74 atoms): 35 to 60 s each on 16 vCPUs (AMD EPYC).", "RPBE single point on a slab, with a search for lower electronic states, 2 runs (64 to 74 atoms): 31 to 43 s each on 16 vCPUs (AMD EPYC).", "rev-vdW-DF2 force constants of an adsorbate by finite differences in the DFT code, 2 runs (74 atoms): 356 to 502 s each on 16 vCPUs (AMD EPYC)."]}